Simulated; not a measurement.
{"formula": "Y6RuIn2", "space_group": "Pmm2", "property": "Mössbauer parameters", "of": {"nucleus": "99Ru"}, "method": {"name": "r²SCAN", "program": "dft", "known_error": "In our tests its isomer shifts missed 11 measured ones by 0.06 mm/s on average, of a range of 1.9."}, "notes": ["The parameters are for atoms at rest. Velocities are for the γ ray of 89.4 keV. The coupling is eQVzz, for the excited level's tabulated quadrupole moment Q of +231 mb (Stone, IAEA, INDC(NDS)-0833, 2021). A site's number counts its element's sites in the structure's order.", "The hyperfine field rests on the calculated magnetic order, leaves out its orbital and dipolar parts, which can be as large, and isn't given as a value. In our tests on two oxides, with parallel spins, it was 0.9 and 2.9 times the measured one.", "The isomer shift is against Ru metal, from the density at the nucleus by a straight line that is fitted to the measured shifts of 11 sites. Four of those are complex ions, which we calculated in salts of our own choice. We haven't compared this nucleus's calculated couplings with measured ones.", "Spin–orbit coupling is left out, which can move the gradients at and beside In. In our tests it moved some heavy elements' by next to nothing, and Bi's in Bi₂Se₃ by over half.", "The gradients are those of the magnetic state, whose order, uneven filling of the orbitals or slight distortion can give a site a gradient or an asymmetry that the structure's symmetry forbids.", "The remaining notes are on the crystal's structure and ground state.", "r²SCAN can give a metal moments that are too large, or that the real one lacks, and can choose the wrong order."], "caution": "The crystal's structure or ground state is in some doubt; see the notes after the results.", "values": {"sites": {"Ru1": {"isomer_shift_mm_per_s": 0.17, "quadrupole_coupling_mm_per_s": 0.64, "Vzz_1e21_V_per_m2": 8.23, "asymmetry": 0.75, "Vzz_axis": "along a", "contact_hyperfine_field_T": null}, "Ru2": {"isomer_shift_mm_per_s": 0.16, "quadrupole_coupling_mm_per_s": 0.64, "Vzz_1e21_V_per_m2": 8.32, "asymmetry": 0.73, "Vzz_axis": "along a", "contact_hyperfine_field_T": null}}, "mean_isomer_shift_mm_per_s": 0.16}, "structure": {"cell": {"a": 3.926, "b": 14.882, "c": 8.582}, "sites": [["Y", "1a", 0, 0, 0], ["Y", "1b", 0, 0.5, 0.4981], ["Y", "1c", 0.5, 0, 0.3584], ["Y", "1d", 0.5, 0.5, 0.8649], ["Y", "2g", 0, 0.1983, 0.4008], ["Y", "2g", 0, 0.2987, 0.899], ["Y", "2h", 0.5, 0.1178, 0.7193], ["Y", "2h", 0.5, 0.379, 0.2176], ["Ru", "1a", 0, 0, 0.5854], ["Ru", "1b", 0, 0.5, 0.1181], ["In", "2h", 0.5, 0.1661, 0.0992], ["In", "2h", 0.5, 0.333, 0.6003]], "relaxed_in": "r²SCAN", "starting_structure": "a calculated one from the Alexandria database"}, "ground_state": {"method": "r²SCAN", "program": "dft", "energy_above_hull_meV_per_atom": 34, "magnetic_order": "ferromagnetic", "kind_of_order_is_decided_in_this_method": false}, "notes_on_the_results": {"notes": ["At Ru1 the calculation gives a contact hyperfine field of +0.7 T, counted as positive along the crystal's net spin moment.", "At Ru2 the calculation gives a contact hyperfine field of +0.7 T, counted as positive along the crystal's net spin moment.", "By Löwdin's projections, Ru1's d orbitals hold 7.59 electrons, and dxy + dx²−y² − (dxz + dyz)/2 − dz² is −0.10, with z along the axis of Vzz; Ru2's d orbitals hold 7.58 electrons, and dxy + dx²−y² − (dxz + dyz)/2 − dz² is −0.09, with z along the axis of Vzz. These counts move charge from anions to cations, so they compare only between sites with like neighbours, and to about 0.03 electron. A positive imbalance makes Vzz more positive, but uneven p orbitals, which aren't counted, often outweigh it.", "The remaining notes are on the crystal's structure and ground state.", "The crystal's relaxation began in space group P-62m with 9 atoms in the primitive cell, and didn't keep that symmetry.", "The magnetic order is undecided, since the lowest states are too close to rank with confidence."]}, "run_times": {"this_property": ["r²SCAN single point with electric field gradients, 2 runs (18 atoms, spin-polarised): 3.3 min (168 k-points) and 6.4 min (396 k-points) on 16 vCPUs (AMD EPYC).", "r²SCAN single point (18 atoms, 168 k-points, spin-polarised): 3.8 min on 16 vCPUs (AMD EPYC).", "Together these used 3.6 vCPU-hours."]}}